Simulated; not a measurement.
{"formula": "CrCoP2", "space_group": "Pmn2_1", "property": "orbital make-up of the electronic states", "method": {"name": "r²SCAN, with Löwdin's projections of the states", "program": "our DFT code", "known_error": "In our tests on 61 crystals, our DFT code and VASP agreed within 0.05 eV on a centre and 1 point on a share nine times in ten, but another choice of orbitals often changes a share by 10 to 60% of itself, and typically moves a centre by 0.1 eV, or by 0.3 for an early metal's d and 0.7 for a metal's p."}, "notes": ["Our DFT code projects the states on free atoms' orbitals, made orthogonal by Löwdin's method, and our own script averages over energy, so counts and shares are approximate.", "A shell's centre is the mean energy of the middle 80% of its filled states, over all its element's atoms, and its marks are the means around their 10% and 90% points. Its count includes its share of the bonds, so a formally empty shell has one too.", "Energies are from the Fermi level, and states are counted down to −12 eV, or −17 for Cr 3d and P 3p. A shell may have gaps between its marks, so its centre is a mean and needn't be a level. Weight in a distant band can pull a mark far out, and the centre too.", "Densities of states are of both spins, and are converged to about 5%, except beside narrow peaks and in dips. Those at the Fermi level are averaged over about 0.1 eV, so beside a steep edge they take in its tail.", "The rest of the states lies in shells that aren't named, such as most elements' outer s, or in no orbital, as between the atoms. Most metals' empty p shells aren't projected on, so their neighbours' counts and shares take in part of that weight.", "The remaining notes are on the crystal's structure and ground state.", "r²SCAN puts the magnetic metals Cr, Fe and Co too low in energy beside many of their compounds, so one that has been made can seem unstable, most of all where that element is among its competing phases.", "r²SCAN can give a metal moments that are too large, or that the real one lacks, and can choose the wrong order."], "caution": "The crystal's structure or ground state is in some doubt; see the notes after the results.", "structure": {"cell": {"a": 3.321, "b": 5.146, "c": 5.78}, "sites": [["Cr", "2a", 0, 0.2431, 0], ["Co", "2a", 0, 0.751, 0.0967], ["P", "2a", 0, 0.0684, 0.3776], ["P", "2a", 0, 0.5487, 0.7211]], "relaxed_in": "r²SCAN", "starting_structure": "a calculated one from the Open Quantum Materials Database"}, "values": {"filled_shells": {"Cr 3d": {"electrons_per_atom": 5.2, "centre_eV": -2.78, "lower_mark_eV": -6.7, "upper_mark_eV": -0.8}, "Co 3d": {"electrons_per_atom": 7.9, "centre_eV": -2.39, "lower_mark_eV": -4.8, "upper_mark_eV": -0.9}, "P 3p": {"electrons_per_atom": 3.6, "centre_eV": -4.83, "lower_mark_eV": -7.9, "upper_mark_eV": -2.3}}, "states_at_the_fermi_level_per_eV_per_atom": 0.35, "mean_states_per_eV_per_atom_in_ranges_from_the_fermi_level": {"−1.5 to 0 eV": 0.72, "−0.3 to 0 eV": 0.37, "0 to 0.3 eV": 0.43, "0 to 1.5 eV": 0.55}, "shares_at_the_fermi_level_percent": {"Co 3d": 43, "Cr 3d": 34, "P 3p": 16, "the rest": 7}, "states_at_the_fermi_level_per_eV_per_atom_of_its_element": {"Cr 3d": 0.48, "Co 3d": 0.6, "P 3p": 0.11}}, "ground_state": {"method": "r²SCAN", "program": "our DFT code", "energy_above_hull_meV_per_atom": 47, "magnetic_order": "ferromagnetic", "kind_of_order_is_decided_in_this_method": false}, "notes_on_the_results": {"notes": ["Within 1.5 eV of the Fermi level the density of states, per eV and atom and averaged over about 0.1 eV, is highest (1.40) at −1.30 eV. It stays above half of that from −1.78 to −0.83 eV, which reaches beyond those 1.5 eV. Within 1.5 eV of the Fermi level it is lowest (0.27) at −0.50 eV.", "The remaining notes are on the crystal's structure and ground state.", "Another structure of this formula, one built by analogy with a form of MnCoP₂, in space group Pmc2_1, lies 14 meV per atom below the crystal.", "The magnetic order is undecided, since the lowest states are too close to rank with confidence."]}, "run_times": {"this_property": ["Our DFT code, r²SCAN single point with density of states (8 atoms, 462 k-points, 3,120-point k-mesh for the density of states, spin-polarised): 84 s on 16 vCPUs (Intel Xeon)."]}}